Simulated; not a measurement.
{"formula": "Na2CrNpO6", "space_group": "P2_1/c", "property": "magnetic ground state among collinear orders", "method": {"name": "r²SCAN+U (U = 1 eV on Cr and 1 eV on Np)", "program": "dft", "known_error": "On oxides and halides with a U in our tests, it told rightly whether a magnet has a net moment or is an antiferromagnet in 158 of 184, missed measured ordered moments by 0.3 μB on average, and gave an order to 10 of 11 that really have none."}, "notes": ["The moments are spins alone, and a site's is that within a sphere whose radius is about 0.4 of its atom's shortest bond.", "A label such as O1 counts that element's sites, in the structure's order.", "The values with spin–orbit coupling rest on a further run, with no atom moved and the spins started along c. All the others leave it out.", "The moments on neptunium are the spins alone, without the orbital moment, which opposes the spin and is usually as large or larger. The real moments on neptunium, and their order, may be quite different, or they may vanish.", "In our tests on oxides, the gap in r²SCAN with a U missed measured ones by 0.5 eV on average, and was about as often too wide as too narrow.", "With spin–orbit coupling a gap in r²SCAN+U is usually too narrow, so it needn't be nearer the real one than the gap without."], "caution": "Some of these results are doubtful; see the notes after them.", "values": {"magnetic_order": "ferromagnetic", "kind_of_order_is_decided_in_this_method": true, "net_moment_μB_per_formula_unit": 3.0, "magnetisation_T": 0.3, "site_moments_μB": {"Cr": 2.32, "Np": 0.32, "O1": -0.04, "O2": -0.04, "O3": -0.04}, "with_spin_orbit": {"sizes_of_spin_moments_μB": {"Cr": 2.32, "Np": 0.27}, "net_spin_moment_μB_per_formula_unit": 2.97}, "without_it_on_the_same_k_points": {"sizes_of_spin_moments_μB": {"Cr": 2.32, "Np": 0.32}, "net_spin_moment_μB_per_formula_unit": 3.0}, "list_of_orders": [{"order": "parallel spins", "energy_meV_per_magnetic_atom": 0}, {"order": "spins opposed in none of the Cr–Cr pairs at 5.46 Å, half at 5.50 Å and none at 5.54 Å", "energy_meV_per_magnetic_atom": 6.6}, {"order": "spins opposed in none of the Cr–Cr pairs at 5.46 Å, 1/4 at 5.50 Å and half at 5.54 Å", "energy_meV_per_magnetic_atom": 7.1}, {"order": "spins opposed in none of the Cr–Cr pairs at 5.46 Å, all at 5.50 Å and none at 5.54 Å", "energy_meV_per_magnetic_atom": 7.5}, {"order": "spins opposed in all of the Cr–Cr pairs at 5.46 Å, half at 5.50 Å and all at 5.54 Å", "energy_meV_per_magnetic_atom": 7.6}]}, "structure": {"cell": {"a": 5.462, "b": 5.538, "c": 9.489, "beta": 124.94}, "sites": [["Na", "4e", 0.2419, 0.0337, 0.7494], ["Cr", "2a", 0, 0, 0], ["Np", "2d", 0.5, 0, 0.5], ["O", "4e", 0.1658, 0.2131, 0.46], ["O", "4e", 0.2484, 0.7073, 0.4598], ["O", "4e", 0.3247, 0.019, 0.2469]], "relaxed_in": "r²SCAN+U (U = 1 eV on Cr and 1 eV on Np)", "starting_structure": "a calculated one from the Alexandria database"}, "ground_state": {"method": "r²SCAN+U", "program": "dft", "energy_above_hull_meV_per_atom": 136}, "notes_on_the_results": {"notes": ["By their coarse meshes of k-points, the list's energies can be several meV off.", "The pairs that O bridges at over 140° are Cr–O–Np at 3.89 Å (154 to 155°).", "This is the lowest state found from ten collinear starts. The list's distances and energies, per Cr, are from rougher runs with fewer k-points, on the structure relaxed from parallel spins. With the two compared states relaxed and with the full k-points, the best other state of short period (spins opposed in none of the pairs at 5.46 Å, all at 5.50 Å and none at 5.54 Å) lies 7.1 meV per Cr higher. An order that turns over less often, as with two layers up and two down, or unevenly, as with one spin in four, lies closer to parallel spins, at +6.2 meV per Cr with the full k-points, but isn't counted as the best other state. At least one more order whose period is longer than the shortest in its direction lies closer too, and isn't counted either. The list leaves out further states, from +11.0 up."]}}